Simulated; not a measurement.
{"formula": "SrSn", "space_group": "Cmcm", "property": "surface energy and work function", "of": {"face": "(0 0 1)", "termination": "SrSn, with SrSn at 2.27 Å beneath it as cut"}, "method": {"name": "r²SCAN on a slab", "program": "dft", "known_error": "In our r²SCAN tests, work functions were 0.2 eV too low on average and up to 0.7 (37 faces of 16 crystals), and five elements' mean surface energies within 21% of measurement; compounds' are untested."}, "notes": ["The surface stress is rough: in our test on one face of a metal, it went from 0.8 to 1.9 N/m with the mesh and the thickness.", "The cut breaks 13.0 Sr–Sn (3.48 Å), 3.2 Sn–Sn (2.96 Å) and 3.2 Sr–Sr (3.97 Å) bonds per nm², for the two new faces together.", "The slab is bare and stoichiometric. A learned potential (PET-OMat) chose its cut and starting positions, from which r²SCAN relaxed it. A reconstruction may have been missed, and no other thickness was tried.", "The values leave out spin–orbit coupling."], "values": {"surface_energy_J_per_m2": 0.59, "work_function_eV": 3.37, "tensile_surface_stress_averaged_over_directions_N_per_m": 1.4, "outer_atoms_move_out_from_slab_middle_A": {"Sr": 0.21, "Sn": 0.16}}, "structure": {"cell": {"a": 5.095, "b": 12.083, "c": 4.533}, "sites": [["Sr", "4c", 0, 0.135, 0.25], ["Sn", "4c", 0, 0.4212, 0.25]], "relaxed_in": "r²SCAN", "starting_structure": "a measured one from the Crystallography Open Database", "slab": {"atoms": 12, "thickness_A": 13.6, "surface_cell": {"a": 5.09, "b": 6.56, "gamma": 67.1}}}, "ground_state": {"method": "r²SCAN", "program": "dft", "energy_above_hull_meV_per_atom": 0, "magnetic_order": "none"}, "notes_on_the_results": {"notes": ["Another cut of this face gives 0.68 J/m²."]}, "run_times": {"this_property": ["The learned potential PET-OMat, first guess at the structure, which DFT may not use (4 atoms): 16 s on 4 vCPUs (AMD EPYC).", "The learned potential PET-OMat, screening and relaxations of candidate slabs, 3 runs (at most 112 atoms): from 21 s (1 face) to 76 s (13 faces) on 16 vCPUs, summing to 2.0 min.", "r²SCAN relaxation in a fixed cell, 4 runs (cell with vacuum): from 17 s (12 atoms, 48 k-points, 5 steps) to 65 s (24 atoms, 24 k-points, 4 steps) on 16 vCPUs (AMD EPYC), summing to 2.0 min.", "r²SCAN single point, 5 runs: from 11 s (12 atoms, 108 k-points, cell with vacuum) to 85 s (24 atoms, 54 k-points, cell with vacuum) on 16 vCPUs (AMD EPYC), summing to 2.4 min.", "r²SCAN single point, 3 runs (4 atoms): from 19 s (1,815 k-points) to 30 s (1,512 k-points) on 4 vCPUs (AMD EPYC), summing to 69 s.", "Together these used 1.8 vCPU-hours.", "These runs were for 4 cuts of its faces together."]}}